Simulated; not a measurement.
{"formula": "AgBi5Nb4O18", "space_group": "Cm", "property": "refractive index and optical absorption", "method": {"name": "r²SCAN with spin–orbit coupling, by independent particles, with the shift that would give HSE06's gap without the coupling, and without excitons, local fields or phonons", "program": "dft", "known_error": "In our tests it missed 15 measured gaps of compounds of Tl, Pb or Bi by 0.4 eV on average, mostly too low, and eight refractive indices were 4% too high."}, "notes": ["Each transition is smeared by 0.1 eV, which limits how well an onset is placed.", "The onsets share the error of HSE06's gap. In our tests on 25 oxides of early transition metals to which it gave 2 to 4 eV, HSE06 missed the measured gap, mostly an edge of absorption, by 0.4 eV on average, and was usually too wide.", "The remaining notes are on the crystal's structure and ground state.", "r²SCAN puts Cu's and Ag's filled d levels too high, so such a compound's gap is typically 0.8 to 1.5 eV too narrow, and can close.", "With spin–orbit coupling a gap in r²SCAN is usually too narrow, so it needn't be nearer the real one than the gap without."], "structure": {"cell": {"a": 5.502, "b": 25.062, "c": 5.548, "beta": 90.82}, "sites": [["Ag", "2a", 0.0002, 0, -0.0003], ["Bi", "2a", 0.4825, 0, 0.538], ["Bi", "4b", 0.0414, 0.3008, 0.5609], ["Bi", "4b", 0.4865, 0.2999, 0.0598], ["Nb", "4b", 0.0022, 0.0837, 0.4867], ["Nb", "4b", 0.5, 0.0849, 0.9927], ["O", "2a", 0.0877, 0, 0.4424], ["O", "2a", 0.4477, 0, 0.9347], ["O", "4b", 0.0815, 0.3434, 0.9502], ["O", "4b", 0.222, 0.0917, 0.1744], ["O", "4b", 0.2238, 0.4317, 0.2484], ["O", "4b", 0.2465, 0.2506, 0.2743], ["O", "4b", 0.2783, 0.2494, 0.7763], ["O", "4b", 0.2974, 0.4339, 0.7417], ["O", "4b", 0.3153, 0.0841, 0.6621], ["O", "4b", 0.4452, 0.343, 0.4717]], "relaxed_in": "r²SCAN", "starting_structure": "a calculated one from the Materials Project"}, "values": {"refractive_index_at_long_wavelengths": 2.34, "electronic_permittivity": 5.5, "refractive_index_at_589_nm": 2.43, "refractive_index_at_589_nm_by_polarisation": {"along b": 2.41, "nearly perpendicular to the ab plane": 2.43, "at 9° from a": 2.46}, "birefringence_at_long_wavelengths": 0.04, "birefringence_at_589_nm": 0.043, "abbe_number": 21, "onset_of_direct_absorption_at_1_per_μm_eV": 3.75, "onset_above_band_gap_eV": 0.37, "onset_of_direct_absorption_at_10_per_μm_eV": 4.51, "direct_absorption_at_589_nm_per_μm": 0, "efficiency_of_an_ideal_solar_cell_0.5_μm_thick_by_direct_absorption_percent": 0.5}, "ground_state": {"method": "r²SCAN", "program": "dft", "energy_above_hull_meV_per_atom": 10, "magnetic_order": "none"}, "notes_on_the_results": {"notes": ["Every transition is moved up by 1.12 eV, which without the coupling would make the least direct gap 3.83 eV, as in HSE06. The coupling narrows r²SCAN's least direct gap by 0.27 eV, to 2.44 eV, which the shift makes 3.56 eV. It narrows r²SCAN's band gap by 0.23 eV, and the same change turns the 3.61 eV in HSE06 into 3.38 eV.", "Some polarisation reaches 1 per μm at 3.69 eV, and at 3.85 eV all of them do, a spread of 0.16 eV. The first polarisation lies at 34° from c and the last at 20° from a, 75° apart.", "Up to 11 eV, the mean ε₂, smoothed by 0.1 eV, has a peak of 9.1 at 6.2 eV.", "Without the coupling, by the same functional and shift, absorption would reach 1 per μm at 3.84 eV, which is 0.23 eV above its band gap of 3.61 eV; the spread between polarisations would be 0.17 eV; the index at 589 nm would be 2.39; the Abbe number would be 23.6; a film's efficiency would be 0.1%."]}, "run_times": {"this_property": ["r²SCAN single point (28 atoms, 36 k-points): 34 s on 4 vCPUs (AMD EPYC).", "HSE06 single point with band energies (28 atoms, 36 k-points, bands at 5 k-points): 83 s on 16 vCPUs (AMD EPYC).", "r²SCAN+SOC single point with band energies (28 atoms, 36 k-points, with a search for the band edges over many further k-points): 47 s on 16 vCPUs (AMD EPYC).", "r²SCAN+SOC single point with independent-particle optics (28 atoms, 72 k-points, 576-point k-mesh for the optics, 460 bands): 16 min on 16 vCPUs (AMD EPYC).", "r²SCAN single point with independent-particle optics (28 atoms, 72 k-points, 576-point k-mesh for the optics, 230 bands): 3.9 min on 16 vCPUs (AMD EPYC).", "r²SCAN single point with independent-particle optics (28 atoms, 48 k-points, 24-point k-mesh for the optics, 230 bands, k·p interpolation between the k-points): 3.1 min on 4 vCPUs (AMD EPYC).", "Together these used 6.3 vCPU-hours."]}}